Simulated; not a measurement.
{"formula": "Bi2O2S", "space_group": "P-3m1", "property": "refractive index and optical absorption", "method": {"name": "r²SCAN with spin–orbit coupling, by independent particles, with the shift that would give HSE06's gap without the coupling, and without excitons, local fields or phonons", "program": "dft", "known_error": "In our tests it missed 15 measured gaps of compounds of Tl, Pb or Bi by 0.4 eV on average, mostly too low, and eight refractive indices were 4% too high."}, "notes": ["Each transition is smeared by 0.1 eV, which limits how well an onset is placed.", "The remaining notes are on the crystal's structure and ground state.", "Without spin–orbit coupling, the gap in r²SCAN of a compound of Pb, Bi or Po can be far wider than the real one, as it is in PbTe and Bi₂Te₃.", "With spin–orbit coupling a gap in r²SCAN is usually too narrow, so it needn't be nearer the real one than the gap without."], "caution": "Some of these results are doubtful; see the notes after them.", "structure": {"cell": {"a": 3.964, "c": 6.794}, "sites": [["Bi", "2d", "1/3", "2/3", 0.2788], ["O", "2d", "1/3", "2/3", 0.6205], ["S", "1a", 0, 0, 0]], "relaxed_in": "r²SCAN", "starting_structure": "a calculated one from the Open Quantum Materials Database"}, "values": {"refractive_index_at_long_wavelengths": 3.18, "electronic_permittivity": 10.1, "refractive_index_at_589_nm": 3.8, "refractive_index_at_589_nm_by_polarisation": {"across c": 3.81, "along c": 3.79}, "birefringence_at_long_wavelengths": 0.048, "birefringence_at_589_nm": 0.014, "abbe_number": null, "onset_of_direct_absorption_at_1_per_μm_eV": 2.12, "onset_above_band_gap_eV": 0.25, "onset_of_direct_absorption_at_10_per_μm_eV": 2.59, "direct_absorption_at_589_nm_per_μm": 0.84, "efficiency_of_an_ideal_solar_cell_0.5_μm_thick_by_direct_absorption_percent": 17.1}, "ground_state": {"method": "r²SCAN", "program": "dft", "energy_above_hull_meV_per_atom": 40, "magnetic_order": "none"}, "notes_on_the_results": {"notes": ["Every transition is moved up by 0.49 eV, which without the coupling would make the least direct gap 2.83 eV, as in HSE06. The coupling narrows r²SCAN's least direct gap by 0.75 eV, to 1.58 eV, which the shift makes 2.08 eV. It narrows r²SCAN's band gap by 0.49 eV, and the same change turns the 2.37 eV in HSE06 into 1.87 eV.", "The polarisations' onsets lie close together: their spread, from where one reaches 1 per μm to where all do, is 0.03 eV.", "Up to 9 eV, the mean ε₂, smoothed, has a peak of 18 at 3.1 eV.", "Light of 589 nm lies above the direct gap, so the index there is the real part of a complex one, which we haven't tested and which can change fast with the wavelength. The mean index rises by 0.7956 from 656 to 486 nm, for an Abbe number of 3.5, which doesn't count, since the crystal absorbs at or near those wavelengths.", "Sunlight (AM1.5G) offers 17.6 mA/cm² above the band gap of 1.87 eV, of which a film 500 nm thick on a mirror, with no reflection at its front, absorbs 11.8 by direct transitions. With only the radiative loss of a perfect absorber with that gap, a film's efficiency would be 17.1%.", "Without the coupling, by the same functional and shift, absorption would reach 1 per μm at 2.83 eV, which is 0.46 eV above its band gap of 2.37 eV; the spread between polarisations would be 0.09 eV; the index at 589 nm would be 3.32; a film's efficiency would be 5.3%.", "The remaining notes are on the crystal's structure and ground state.", "The crystal lies 40 meV per atom above another structure of this formula, one from the Materials Project in space group Pnnm."]}, "run_times": {"this_property": ["r²SCAN single point (5 atoms, 144 k-points): 8 s on 4 vCPUs (AMD EPYC).", "HSE06 single point with band energies (5 atoms, 144 k-points, bands at 6 k-points): 13 s on 16 vCPUs (AMD EPYC).", "r²SCAN+SOC single point with band energies (5 atoms, 144 k-points, with a search for the band edges over many further k-points): 5 s on 16 vCPUs (AMD EPYC).", "r²SCAN+SOC single point with independent-particle optics (5 atoms, 288 k-points, 36,000-point k-mesh for the optics, 38 empty bands): 10 min on 32 vCPUs (AMD EPYC).", "r²SCAN single point with independent-particle optics (5 atoms, 288 k-points, 36,000-point k-mesh for the optics, 19 empty bands): 1.9 min on 16 vCPUs (AMD EPYC).", "r²SCAN single point with independent-particle optics (5 atoms, 196 k-points, 19 empty bands): 33 s on 4 vCPUs (AMD EPYC).", "Together these used 6.0 vCPU-hours."]}}